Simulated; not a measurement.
{"formula": "FeCoGe4", "space_group": "Cmmm", "property": "magnetic moments under pressure", "method": {"name": "r²SCAN, from cells of slightly less and more volume with the shape and atoms relaxed, at 0 K", "program": "dft", "known_error": "In our tests of r²SCAN on three strongly magnetic metals, the net moment's fall with pressure was within 12% of the measured one in two of them, but three times too small in YFe₂, and in 29 crystals whose d ln m/d ln V was 1 or more, another meta-GGA found no magnetic order in half, and typically differed by a factor of two in the rest."}, "notes": ["The remaining notes are on the crystal's structure and ground state.", "r²SCAN puts the magnetic metals Cr, Fe and Co too low in energy beside many of their compounds, so one that has been made can seem unstable, most of all where that element is among its competing phases.", "r²SCAN can give a metal moments that are too large, or that the real one lacks, and can choose the wrong order."], "values": {"log_moment_slope_with_log_volume": 1.77, "hydrostatic_bulk_modulus_GPa": 116}, "structure": {"cell": {"a": 8.13, "b": 8.111, "c": 3.019}, "sites": [["Fe", "2a", 0, 0, 0], ["Co", "2c", 0.5, 0, 0.5], ["Ge", "4g", 0.2818, 0, 0], ["Ge", "4j", 0, 0.2167, 0.5]], "relaxed_in": "r²SCAN", "starting_structure": "a calculated one from the Alexandria database"}, "ground_state": {"method": "r²SCAN", "program": "dft", "energy_above_hull_meV_per_atom": 191, "magnetic_order": "ferromagnetic"}, "notes_on_the_results": {"notes": ["With 2% less and more volume (steps of 0.02 in ln V), and the shape and atoms relaxed, in the same magnetic order, the pressure changes by +2.42 and −2.21 GPa, which is a bulk modulus of 116 GPa. Each 1% of volume changes a by 0.27%, b by 0.26% and c by 0.47%.", "The integral of the spin density's size, which is 0.30 μB per atom, changes by −3.44% when squeezed and by +3.65% when stretched, so d ln m/d ln V is 1.77. The net moment changes by −0.001 and +0.001 μB per formula unit."]}, "run_times": {"this_property": ["r²SCAN relaxation in a fixed cell, 8 runs (6 atoms, 900 k-points, spin-polarised): from 10 s to 24 s (both of those: 2 steps) on 16 vCPUs (AMD EPYC), summing to 2.3 min."]}}